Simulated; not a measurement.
{"formula": "BaSbAs", "space_group": "Amm2", "property": "Bader charges", "method": {"name": "r²SCAN+rVV10, with Bader's analysis of the density", "program": "our DFT code", "known_error": "In our tests on over 100 crystals, our DFT code's and VASP's mean charges of an element differed by 0.01 e in the median, and by about 0.3 e at most, in perchlorates, where our DFT code's match a calculation with all the electrons."}, "notes": ["A Bader charge is not an oxidation state: in a salt it's usually smaller, and in an alloy it also counts how the atoms share the space.", "Our own script averages the atoms' charges, and gives any maximum of the density on a bond between two like atoms of a non-metal or metalloid to those atoms.", "Electrons between the atoms, as in an electride, count as an atom's unless the density has a maximum there.", "The values leave out spin–orbit coupling."], "caution": "The crystal's structure or ground state is in some doubt; see the notes after the results.", "values": {"mean_charges_e": {"Ba": 1.3, "Sb": -0.52, "As": -0.79}, "mean_basin_volumes_Å3": {"Ba": 27.8, "Sb": 37.2, "As": 31.2}}, "structure": {"cell": {"a": 4.474, "b": 19.541, "c": 4.405}, "sites": [["Ba", "4d", 0, 0.1479, 0], ["Sb", "2a", 0, 0, 0.4964], ["Sb", "2b", 0.5, 0, 0.068], ["As", "4e", 0.5, 0.2178, 0.5013]], "relaxed_in": "r²SCAN+rVV10", "starting_structure": "a calculated one from the Alexandria database"}, "ground_state": {"method": "r²SCAN+rVV10", "program": "our DFT code", "energy_above_hull_meV_per_atom": 9, "magnetic_order": "none"}, "notes_on_the_results": {"notes": ["The remaining notes are on the crystal's structure and ground state.", "The crystal lies 9 meV per atom above another structure of this formula, one from Alexandria in space group P2_1/m."]}, "run_times": {"this_property": ["Our DFT code, r²SCAN+rVV10 single point with Bader charges (6 atoms, 560 k-points): 44 s on 4 vCPUs (AMD EPYC)."]}}